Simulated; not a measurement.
{"series": "TiI* → Ti* + I*, on the clean faces of conductors", "what_changes": "the face", "about": "These values are gathered from the members' own records, and the series may have further members that aren't given here. A pair of members is compared in the methods that have both. The methods disagree on it if two put it in opposite orders, each by more than any stated margin, and it's otherwise too close to tell if one is within that margin. Signs are counted likewise. A percentage is null where the mean size is within the margin. Agreement between methods doesn't show that they're right.", "quantities": [{"quantity": "the reaction's energy, in eV", "methods_and_checks": ["Plane-wave PAW DFT. rev-vdW-DF2 made the structures and vibrations, from starts that learned potentials proposed, and r²SCAN+rVV10, optB88-vdW and RPBE are single points on those structures. optB88-vdW is close kin to rev-vdW-DF2, so their agreement shows little, and RPBE has no dispersion, so it binds large fragments too weakly. A star marks what is adsorbed. Each fragment is alone in its cell on a clean face, where a film that grows is crowded and rough. Energies are electronic, with no zero-point energy unless they say so. Against 9 binding energies of H, O and small molecules on Ru, Rh and Ir, derived from measurements, the mean absolute error was 0.33 eV (29% of the mean size) in rev-vdW-DF2, 0.49 (43%) in r²SCAN+rVV10, 0.33 (29%) in optB88-vdW and 0.29 (25%) in RPBE. In rev-vdW-DF2, all of them were too strong. RPBE's error is mostly that of NH₃ and two alkanes, which it binds too weakly or not at all. In rev-vdW-DF2, 7 differences between them of over 0.2 eV (0.61 on average) were 25% off, and 100% had the right sign. So rev-vdW-DF2 missed our pass mark (0.2 eV and 25%, with differences under 50% off and 85% right in sign). Trends between faces are barely tested. No measured case had a halogen, a precursor or a large ligand, or was on Mo or a compound. In all 26 whole reactions that were checked against tabulated enthalpies (of metal halides, carbonyls and RuO₄), all four methods put the way from the gaseous precursor to the film too far uphill, by a mean 1.6 to 1.9 eV a molecule (47% to 57% of the mean size). Their spread doesn't show this error, and how it's shared among the steps is unknown."], "members": [{"member": "Al₃Ti(110)", "rev-vdW-DF2": 0.76, "r²SCAN+rVV10": 0.86, "optB88-vdW": 0.76, "RPBE": 0.89}, {"member": "C49-TiSi₂(021)", "rev-vdW-DF2": 0.5, "r²SCAN+rVV10": 0.49, "optB88-vdW": 0.58, "RPBE": 0.71}, {"member": "C54-TiSi₂(111)", "rev-vdW-DF2": 0.85, "r²SCAN+rVV10": 0.83, "optB88-vdW": 0.9, "RPBE": 0.96}, {"member": "C54-TiSi₂(131)", "rev-vdW-DF2": 0.69, "r²SCAN+rVV10": 0.78, "optB88-vdW": 0.67, "RPBE": 0.69}, {"member": "TiN(100)", "rev-vdW-DF2": 0.89, "r²SCAN+rVV10": 1.15, "optB88-vdW": 0.89, "RPBE": 1.0}, {"member": "TiSi(210)", "rev-vdW-DF2": 1.01, "r²SCAN+rVV10": 1.16, "optB88-vdW": 1.04, "RPBE": 1.16}, {"member": "Ti₅Si₃(0001)", "note": "TiI* has no spin in r²SCAN+rVV10, which would make the slab a stronger magnet. Its energy includes rev-vdW-DF2's change with spin less the clean slab's, of -0.07 eV. Ti* has no spin in r²SCAN+rVV10, which would make the slab a stronger magnet. Its energy includes rev-vdW-DF2's change with spin less the clean slab's, of -0.09 eV. I* has no spin in r²SCAN+rVV10, which would make the slab a stronger magnet. Its energy includes rev-vdW-DF2's change with spin less the clean slab's, of -0.03 eV. I* had the program's warning on its electronic state: unconfirmed state.", "rev-vdW-DF2": -0.4, "r²SCAN+rVV10": -0.4, "optB88-vdW": -0.36, "RPBE": -0.2}, {"member": "γ-TiAl(110)", "note": "TiI* has a moment, but r²SCAN+rVV10 would make the whole slab a magnet. So that method ran without spin, and its energy includes rev-vdW-DF2's change with spin, of -0.04 eV. Ti* has a moment, but r²SCAN+rVV10 would make the whole slab a magnet. So that method ran without spin, and its energy includes rev-vdW-DF2's change with spin, of -0.03 eV.", "rev-vdW-DF2": 0.83, "r²SCAN+rVV10": 0.94, "optB88-vdW": 0.84, "RPBE": 0.87}], "agreement": {"margin": 0.05, "all methods but RPBE": {"on_each_member's_sign": {"agree": 8, "disagree": 0}, "on_each_pair's_order": {"agree": 22, "disagree": 1, "too_close_to_tell": 5}}, "all methods": {"on_each_member's_sign": {"agree": 8, "disagree": 0}, "on_each_pair's_order": {"agree": 20, "disagree": 1, "too_close_to_tell": 7}}, "r²SCAN+rVV10 against rev-vdW-DF2": {"on_each_member's_sign": {"agree": 8, "disagree": 0}, "on_each_pair's_order": {"agree": 23, "disagree": 0, "too_close_to_tell": 5}, "mean_difference": 0.085, "mean_absolute_difference_as_percent_of_the_mean_size": 12.5, "mean_absolute_difference_in_changes_between_members_as_percent_of_their_mean_size": 25.1}, "optB88-vdW against rev-vdW-DF2": {"on_each_member's_sign": {"agree": 8, "disagree": 0}, "on_each_pair's_order": {"agree": 25, "disagree": 0, "too_close_to_tell": 3}, "mean_difference": 0.0238, "mean_absolute_difference_as_percent_of_the_mean_size": 3.9, "mean_absolute_difference_in_changes_between_members_as_percent_of_their_mean_size": 8.8}, "RPBE against rev-vdW-DF2": {"on_each_member's_sign": {"agree": 8, "disagree": 0}, "on_each_pair's_order": {"agree": 24, "disagree": 0, "too_close_to_tell": 4}, "mean_difference": 0.119, "mean_absolute_difference_as_percent_of_the_mean_size": 16.0, "mean_absolute_difference_in_changes_between_members_as_percent_of_their_mean_size": 19.5}}}, {"quantity": "the barrier, as the rise from the reactants to the highest of them, the top and the products, in eV", "methods_and_checks": ["Plane-wave PAW DFT. rev-vdW-DF2 made the structures and vibrations, from starts that learned potentials proposed, and r²SCAN+rVV10, optB88-vdW and RPBE are single points on those structures. optB88-vdW is close kin to rev-vdW-DF2, so their agreement shows little, and RPBE has no dispersion, so it binds large fragments too weakly. A star marks what is adsorbed. Each fragment is alone in its cell on a clean face, where a film that grows is crowded and rough. Energies are electronic, with no zero-point energy unless they say so. Against 15 barriers of small molecules on Ru, Rh, Ir and NiAl, derived from measurements (three are those of functionals that match molecular beams, one of them RPBE), the mean absolute error was 0.41 eV (46% of the mean size) in rev-vdW-DF2, 0.50 (55%) in r²SCAN+rVV10, 0.35 (39%) in optB88-vdW and 0.16 (18%) in RPBE. On average rev-vdW-DF2 put the 7 from the gas 0.56 eV (77%) too low, the 5 splittings on the surface 0.29 eV (31%) too low and the 3 recombinations 0.28 eV (22%) too high. In rev-vdW-DF2, 29 differences between them of over 0.2 eV (0.87 on average) were 58% off, and 86% had the right sign. So rev-vdW-DF2 missed our pass mark (0.2 eV and 25%, with differences under 50% off and 85% right in sign). RPBE met it. Trends between faces are barely tested. No measured case had a halogen, a precursor or a large ligand, or was on Mo or a silicide. In all 26 whole reactions that were checked against tabulated enthalpies (of metal halides, carbonyls and RuO₄), all four methods put the way from the gaseous precursor to the film too far uphill, by a mean 1.6 to 1.9 eV a molecule (47% to 57% of the mean size). Their spread doesn't show this error, and how it's shared among the steps is unknown."], "members": [{"member": "Al₃Ti(110)", "rev-vdW-DF2": 0.85, "r²SCAN+rVV10": 0.98, "optB88-vdW": 0.83, "RPBE": 0.95}, {"member": "C49-TiSi₂(021)", "note": "The top moves an atom of the slab by 1.02 Å, so it doesn't simply lie on the face as that was cut.", "rev-vdW-DF2": 0.76, "r²SCAN+rVV10": 0.85, "optB88-vdW": 0.79, "RPBE": 1.06}, {"member": "C54-TiSi₂(111)", "rev-vdW-DF2": 0.85, "r²SCAN+rVV10": 0.83, "optB88-vdW": 0.9, "RPBE": 0.96}, {"member": "C54-TiSi₂(131)", "rev-vdW-DF2": 0.69, "r²SCAN+rVV10": 0.78, "optB88-vdW": 0.68, "RPBE": 0.69}, {"member": "TiN(100)", "rev-vdW-DF2": 0.89, "r²SCAN+rVV10": 1.15, "optB88-vdW": 0.89, "RPBE": 1.0}, {"member": "TiSi(210)", "rev-vdW-DF2": 1.01, "r²SCAN+rVV10": 1.16, "optB88-vdW": 1.04, "RPBE": 1.16}, {"member": "Ti₅Si₃(0001)", "note": "TiI* has no spin in r²SCAN+rVV10, which would make the slab a stronger magnet. Its energy includes rev-vdW-DF2's change with spin less the clean slab's, of -0.07 eV. Ti* has no spin in r²SCAN+rVV10, which would make the slab a stronger magnet. Its energy includes rev-vdW-DF2's change with spin less the clean slab's, of -0.09 eV. I* has no spin in r²SCAN+rVV10, which would make the slab a stronger magnet. Its energy includes rev-vdW-DF2's change with spin less the clean slab's, of -0.03 eV. I* had the program's warning on its electronic state: unconfirmed state. On a rigid slab the saddle has no imaginary mode, so its lowest one is left out of the rates. The top has no spin in r²SCAN+rVV10, which would make the slab a stronger magnet. Its energy includes rev-vdW-DF2's change with spin less the clean slab's, of -0.07 eV.", "rev-vdW-DF2": 0.1, "r²SCAN+rVV10": 0.12, "optB88-vdW": 0.11, "RPBE": 0.17}, {"member": "γ-TiAl(110)", "note": "TiI* has a moment, but r²SCAN+rVV10 would make the whole slab a magnet. So that method ran without spin, and its energy includes rev-vdW-DF2's change with spin, of -0.04 eV. Ti* has a moment, but r²SCAN+rVV10 would make the whole slab a magnet. So that method ran without spin, and its energy includes rev-vdW-DF2's change with spin, of -0.03 eV. The top has a moment, but r²SCAN+rVV10 would make the whole slab a magnet. So that method ran without spin, and its energy includes rev-vdW-DF2's change with spin, of -0.04 eV. The top has a moment in RPBE that differs from rev-vdW-DF2's by over 2 μB, so that energy may include the slab's own magnetism.", "rev-vdW-DF2": 0.88, "r²SCAN+rVV10": 0.99, "optB88-vdW": 0.86, "RPBE": 0.87}], "agreement": {"margin": 0.05, "all methods but RPBE": {"on_each_member's_sign": {"agree": 8, "disagree": 0}, "on_each_pair's_order": {"agree": 18, "disagree": 1, "too_close_to_tell": 9}}, "all methods": {"on_each_member's_sign": {"agree": 8, "disagree": 0}, "on_each_pair's_order": {"agree": 16, "disagree": 6, "too_close_to_tell": 6}}, "r²SCAN+rVV10 against rev-vdW-DF2": {"on_each_member's_sign": {"agree": 8, "disagree": 0}, "on_each_pair's_order": {"agree": 19, "disagree": 0, "too_close_to_tell": 9}, "mean_difference": 0.104, "mean_absolute_difference_as_percent_of_the_mean_size": 14.4, "mean_absolute_difference_in_changes_between_members_as_percent_of_their_mean_size": 35.6}, "optB88-vdW against rev-vdW-DF2": {"on_each_member's_sign": {"agree": 8, "disagree": 0}, "on_each_pair's_order": {"agree": 21, "disagree": 0, "too_close_to_tell": 7}, "mean_difference": 0.00875, "mean_absolute_difference_as_percent_of_the_mean_size": 2.8, "mean_absolute_difference_in_changes_between_members_as_percent_of_their_mean_size": 11.3}, "RPBE against rev-vdW-DF2": {"on_each_member's_sign": {"agree": 8, "disagree": 0}, "on_each_pair's_order": {"agree": 18, "disagree": 4, "too_close_to_tell": 6}, "mean_difference": 0.104, "mean_absolute_difference_as_percent_of_the_mean_size": 14.1, "mean_absolute_difference_in_changes_between_members_as_percent_of_their_mean_size": 39.5}}}]}